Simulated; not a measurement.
{"formula": "NiCrTe2", "space_group": "P2_1/c", "property": "band gap", "method": {"name": "HSE06, without phonons or spin–orbit coupling", "program": "dft", "known_error": "In our tests HSE06 left no gap in two magnets that are measured to have one of about 1 eV or more."}, "notes": ["The calculation keeps the crystal's symmetry, so it could miss a gap that needs orbitals or charges to order, or atoms to pair.", "The remaining notes are on the crystal's structure and ground state.", "r²SCAN+rVV10 can give a metal moments that are too large, or that the real one lacks, and can choose the wrong order."], "caution": "The crystal's structure or ground state is in some doubt; see the notes after the results.", "structure": {"cell": {"a": 8.124, "b": 6.195, "c": 7.882, "beta": 116.54}, "sites": [["Ni", "4e", 0.1138, 0.1508, 0.0584], ["Cr", "4e", 0.0306, 0.5288, 0.8159], ["Te", "4e", 0.2177, 0.7586, 0.1468], ["Te", "4e", 0.3062, 0.236, 0.8945]], "relaxed_in": "r²SCAN+rVV10", "starting_structure": "a calculated one from the Alexandria database"}, "values": {"band_gap_eV": 0.0}, "ground_state": {"method": "r²SCAN+rVV10", "program": "dft", "energy_above_hull_meV_per_atom": 74, "band_gap_eV": 0.0, "band_gap_with_spin_orbit_eV": 0.0, "magnetic_order": "antiferromagnetic"}, "notes_on_the_results": {"notes": ["The valence and conduction bands overlap, by at least 0.08 eV.", "The remaining notes are on the crystal's structure and ground state.", "Against the structure on which the magnetic orders were first compared, the lowest one's relaxation strains the crystal by up to 3.1% and shifts atoms by up to 0.09 Å."]}, "run_times": {"this_property": ["HSE06 single point with band energies, 2 runs (16 atoms, 60 k-points, bands at 13 k-points, spin-polarised): 3.0 to 3.8 min each on 32 vCPUs (AMD EPYC).", "PBEsol+U single point, 2 runs (16 atoms, 8 k-points, spin-polarised): 20 to 55 s each on 4 vCPUs.", "PBEsol+U search for the lowest filling of the orbitals (16 atoms, 8 k-points, spin-polarised, light settings): 1.9 min on 4 vCPUs (AMD EPYC 9R45).", "Together these used 3.9 vCPU-hours."]}}